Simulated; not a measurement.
{"formula": "NpIr2", "space_group": "Fd-3m", "property": "Bader charges", "method": {"name": "r²SCAN, with Bader's analysis of the density", "program": "our DFT code", "known_error": "In our tests on over 100 crystals, our DFT code's and VASP's mean charges of an element differed by 0.01 e in the median, and by about 0.3 e at most, in perchlorates, where our DFT code's match a calculation with all the electrons."}, "notes": ["A Bader charge is not an oxidation state: in a salt it's usually smaller, and in an alloy it also counts how the atoms share the space.", "Our own script averages the atoms' charges, and gives any maximum of the density on a bond between two like atoms of a non-metal or metalloid to those atoms.", "Electrons between the atoms, as in an electride, count as an atom's unless the density has a maximum there.", "The values leave out spin–orbit coupling.", "The remaining notes are on the crystal's structure and ground state.", "A partly filled 5f shell has several states in r²SCAN, and a calculation can end in one that is up to 0.1 eV per atom above the lowest, with another gap and another ranking of the magnetic orders. In our tests, r²SCAN's volumes for metals with moments on uranium, plutonium or americium ran from 6% too small to 15% too large.", "The ground state's moments on neptunium are the spins alone, without the orbital moments that spin–orbit coupling brings. The real moments on neptunium, and their order, may be quite different, and in many such metals they vanish.", "DFT can miss strong correlation in the 5f bands of neptunium, so the real states at the Fermi level may be quite different.", "r²SCAN can give a metal moments that are too large, or that the real one lacks, and can choose the wrong order."], "structure": {"origin_choice": 2, "cell": {"a": 7.569}, "sites": [["Np", "8a", 0.125, 0.125, 0.125], ["Ir", "16d", 0.5, 0.5, 0.5]], "relaxed_in": "r²SCAN", "starting_structure": "a measured one from the Crystallography Open Database"}, "values": {"mean_charges_e": {"Np": 1.44, "Ir": -0.72}, "mean_basin_volumes_Å3": {"Np": 18.4, "Ir": 17.9}}, "ground_state": {"method": "r²SCAN", "program": "our DFT code", "energy_above_hull_meV_per_atom": 0, "magnetic_order": "ferromagnetic"}, "run_times": {"this_property": ["Our DFT code, r²SCAN single point with Bader charges (6 atoms, 1,024 k-points, spin-polarised): 44 s on 4 vCPUs (AMD EPYC)."]}}